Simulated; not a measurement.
{"formula": "Ba2InSbO6", "space_group": "Fm-3m", "property": "point defect", "of": {"defect": "K on Ba's site"}, "method": {"name": "HSE06 supercell at one k-point, with the atoms held where r²SCAN left them after a search in PBEsol, and corrected for its size", "program": "VASP 6.6.1, with our DFT code for the band gap and the permittivities, and pydefect 0.10.1 for the correction", "known_error": "Only two deep acceptors' levels were checked, which were 0.06 and 0.13 eV deeper than measured; it binds localised holes less deeply than our study in r²SCAN, by up to 2 eV in the widest gaps."}, "notes": ["Charges from +1 to −1 were calculated, in a supercell of 60 atoms whose images lie 10.2 Å apart. There, at one mean-value k-point, away from Γ, VASP relaxed nine defect structures with PBEsol, and then, with r²SCAN, the best at each charge that the defect held. A relaxation stops, often at its first step in the second functional, once it is predicted to gain under 4 meV more in the first or 8 meV in the second, and that gain is counted. One that runs out of steps may have up to 50 meV left. The size correction (after Kumagai and Oba) uses a static permittivity of 18.2.", "VASP then ran HSE06 on three of the defect's structures and on the perfect cell, with the atoms held. Those are the states that were stable in r²SCAN or might become so, and the hybrid hasn't tested any other charge. The valence-band top is the perfect cell's highest level, moved by r²SCAN's step from its k-point to the true top, and the gap of 2.6 eV is HSE06's by our DFT code. These values leave out spin–orbit coupling, which hardly changes the ground state's gap.", "This K has no valence electron left to give once the defect's charge is −1, so at +1 the further holes are on the host's atoms. Only the nearest neighbours are listed, so longer bonds may be left out.", "The remaining notes are on the crystal's structure and ground state.", "The gap of an oxide of Zn, Cd, In or tetravalent Sn in r²SCAN is often half the real one."], "caution": "Some of these results are doubtful; see the notes after them.", "structure": {"cell": {"a": 8.291}, "sites": [["Ba", "8c", 0.25, 0.25, 0.25], ["In", "4a", 0, 0, 0], ["Sb", "4b", 0.5, 0.5, 0.5], ["O", "24e", 0.26, 0, 0]], "relaxed_in": "r²SCAN", "starting_structure": "a calculated one from the Materials Cloud three-dimensional crystals database, as copied in the data set Massive Atomic Diversity"}, "values": {"host_band_gap_eV": 2.62, "stable_charges": null, "transition_levels": [{"charges": "+1/0", "above_valence_band_eV": null, "below_conduction_band_eV": null}, {"charges": "0/-1", "above_valence_band_eV": null, "below_conduction_band_eV": null}]}, "ground_state": {"method": "r²SCAN", "program": "our DFT code", "energy_above_hull_meV_per_atom": 0, "magnetic_order": "none"}, "notes_on_the_results": {"notes": ["As the Fermi level rises through the gap, the defect's charge seems to go from +1 to 0, then −1. (+1/0) isn't settled: at a charge of 0, the study in r²SCAN, with self-interaction taken out, traps its hole, and the hybrid binds it less than that study does, and by under 0.6 eV if at all, on a structure from that study. The charge of +1 may not be stable at all, since the state at a charge of 0 may lie lower. (0/−1) isn't settled: at a charge of 0, the study in r²SCAN, with self-interaction taken out, traps its hole, and the hybrid binds it less than that study does, and by under 0.6 eV if at all, on a structure from that study. Whatever that state's energy, the charges +1 and −1 cross 0.14 eV above the valence-band top and 2.47 eV below the conduction-band bottom, so the acceptor level is at least that deep.", "Counting from the valence-band top, the study from r²SCAN's energies, in the same gap, has (0/−1) at 0.57 eV. That study's energy at a charge of 0 isn't plain r²SCAN's, whose self-interaction tends to spread a carrier. The trapped hole's energy is taken from its orbital, as calculated in the same structure without that carrier.", "At a charge of −1, it has 12 O at 2.97 to 3.00 Å, 4 In at 3.56 Å and 4 Sb at 3.59 Å, where Ba had 12 O at 2.93 Å, 4 In at 3.59 Å and 4 Sb at 3.59 Å. At a charge of +1, it has 11 O at 2.64 to 3.14 Å, where Ba had 12 O at 2.93 Å (of which 1 O is now 3.26 Å away), and 2 O atoms have moved 0.6 to 0.7 Å towards the defect's site.", "At a charge of +1, HSE06 leaves a force of 1.1 eV/Å, net of any in the perfect cell, on an atom, so that state might gain up to some tenths of an eV by relaxing. With self-interaction taken out, the study in r²SCAN traps a hole 0.57 eV from the valence-band top, at a charge of 0. Methods can differ by half an eV or more on such a carrier, even on one structure.", "These further numbers aren't settled. A state at a charge of 0 isn't counted, since a carrier is bound less than in r²SCAN with its self-interaction taken out. If it is counted, then by HSE06's own states, at +1, 0 and −1, (+1/0) lies 0.01 eV above the valence-band top, and (0/−1) lies 0.27 eV above the valence-band top.", "No starting structure put a second hole into the first one's distortion, so a state with two may lie lower than any here, which would deepen its level or add one.", "HSE06 often makes so wide a gap too narrow, by a few tenths of an eV or, in the widest, by over 2 eV, so levels may lie further from one edge or both than is given, and one just inside the true gap may be missed."]}, "run_times": {"this_property": ["Our DFT code, HSE06 single point (10 atoms, 4×4×4 k-mesh): 19 s on 16 vCPUs (AMD EPYC).", "Our DFT code, r²SCAN single point with band energies (10 atoms, 5×5×5 k-mesh, bands at 4 k-points): 6 s on 4 vCPUs (AMD EPYC).", "Our DFT code, r²SCAN DFPT Γ-point phonons, permittivity and Born charges with their ground state (10 atoms, 5×5×5 k-mesh, further k-points of its own for the field's response): 25 s on 16 vCPUs (AMD EPYC).", "pydefect, finite-size charge corrections, 17 runs: 2 to 3 s each on 4 vCPUs (AMD EPYC), summing to 37 s.", "Its runs, timed or not, include those on the perfect crystal, and the semilocal search for the defect's structures."]}}